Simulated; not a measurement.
{"formula": "W2O4(PO4)", "space_group": "P2_12_12_1", "property": "phonon spectrum", "method": {"name": "harmonic phonons by finite displacements in r²SCAN+U", "program": "Our DFT code for the forces and phonopy 4.13 for the interpolation, with our own scripts for the force constants and sums", "known_error": "In our tests of r²SCAN, 11 of 136 crystals with a measured structure had an imaginary mode, and in 7 crystals whose lowest mode was at 20i to 73i cm⁻¹, VASP's lay within 9 cm⁻¹ of it."}, "notes": ["The electrons are smeared by 0.15 eV, which weakens any anomaly that comes from the Fermi surface.", "The zone's boundary is listed only where a wave doubles the cell.", "r²SCAN can invent an imaginary mode in a magnetic metal: in our test it gave a stable ferromagnet (hcp Co) a large one, in two programs.", "The k-points can move a metal's low modes far: in our tests a denser mesh raised one by half in one metal, and made a large imaginary one real in another.", "The spectrum is that of this magnetic state, and weak moments that the real metal lacks could hide an instability.", "A negative frequency is an imaginary one.", "Wavevectors q are in the reciprocal axes of the conventional cell.", "The values leave out spin–orbit coupling.", "The remaining notes are on the crystal's structure and ground state.", "The magnetic orders were compared without spin–orbit coupling, which is strong on W, and can change which is lowest.", "r²SCAN+U can choose the wrong magnetic order, or give one to a crystal that really has none.", "A U can give moments to a compound with one d electron that really has none, as it does the metal SrVO₃, and VO₂, whose ions really pair."], "caution": "Some of these results are doubtful; see the notes after them.", "structure": {"cell": {"a": 5.296, "b": 6.606, "c": 17.438}, "sites": [["W", "4a", 0.2423, 0.0884, 0.4556], ["W", "4a", 0.2442, 0.7467, 0.6274], ["P", "4a", 0.2333, 0.4497, 0.312], ["O", "4a", 0.0233, 0.5617, 0.5874], ["O", "4a", 0.0235, 0.0529, 0.1789], ["O", "4a", 0.018, 0.9011, 0.4025], ["O", "4a", 0.0351, 0.7311, 0.0047], ["O", "4a", 0.052, 0.408, 0.8341], ["O", "4a", 0.2332, 0.6093, 0.7281], ["O", "4a", 0.2424, 0.2589, 0.3615], ["O", "4a", 0.2458, 0.9088, 0.5412]], "relaxed_in": "r²SCAN+U (U = 3 eV on W)", "starting_structure": "a measured one from the Crystallography Open Database"}, "values": {"has_imaginary_modes": true, "most_imaginary_frequency_cm-1": -345, "most_imaginary_at": "q = (1/4, 1/2, 1/2)", "highest_frequency_cm-1": 1124, "optical_frequencies_at_gamma_cm-1": [47, 53, 82, 89, 93, 98, 101, 105, 107, 107, 111, 129, 133, 133, 133, 138, 139, 155, 158, 159, 164, 184, 184, 185, 186, 190, 198, 200, 204, 214, 219, 220, 223, 224, 235, 239, 244, 251, 252, 253, 257, 258, 258, 271, 271, 281, 288, 291, 292, 295, 296, 304, 319, 320, 321, 324, 326, 329, 329, 330, 340, 342, 345, 357, 358, 359, 363, 381, 382, 385, 386, 394, 396, 413, 423, 427, 428, 435, 437, 439, 442, 446, 450, 450, 451, 569, 572, 572, 574, 578, 580, 583, 584, 584, 589, 590, 591, 599, 602, 660, 660, 665, 666, 686, 686, 697, 697, 705, 707, 797, 801, 807, 819, 1008, 1009, 1010, 1012, 1013, 1015, 1015, 1024, 1037, 1043, 1076, 1085, 1103, 1103, 1124, 1124], "frequencies_at_zone_boundary_cm-1": {"q = (0, 0, 1/2)": [31, 31, 34, 34, 56, 56, 92, 92, 102, 102, 108, 108, 117, 117, 121, 121, 133, 133, 137, 137, 157, 157, 164, 164, 176, 176, 186, 186, 198, 198, 202, 202, 225, 225, 226, 226, 229, 229, 242, 242, 244, 244, 256, 256, 259, 259, 274, 274, 287, 287, 290, 290, 301, 301, 307, 307, 317, 317, 325, 325, 329, 329, 342, 342, 344, 344, 353, 353, 361, 361, 383, 383, 390, 390, 394, 394, 417, 417, 428, 428, 435, 435, 442, 442, 448, 448, 451, 451, 572, 572, 574, 574, 583, 583, 585, 585, 589, 589, 600, 600, 601, 601, 661, 661, 673, 673, 688, 688, 696, 696, 708, 708, 801, 801, 816, 816, 1007, 1007, 1012, 1012, 1015, 1015, 1019, 1019, 1041, 1041, 1083, 1083, 1103, 1103, 1124, 1124], "q = (0, 1/2, 1/2)": [46, 46, 51, 51, 72, 72, 86, 86, 86, 86, 97, 97, 106, 106, 120, 120, 130, 130, 137, 137, 146, 146, 155, 155, 168, 168, 176, 176, 209, 209, 212, 212, 226, 226, 229, 229, 235, 235, 243, 243, 251, 251, 260, 260, 267, 267, 281, 281, 287, 287, 288, 288, 298, 298, 313, 313, 317, 317, 329, 329, 330, 330, 340, 340, 342, 342, 347, 347, 360, 360, 377, 377, 388, 388, 396, 396, 406, 406, 429, 429, 435, 435, 443, 443, 446, 446, 454, 454, 568, 568, 568, 568, 584, 584, 585, 585, 597, 597, 603, 603, 639, 639, 659, 659, 662, 662, 676, 676, 702, 702, 738, 738, 785, 785, 882, 882, 1010, 1010, 1012, 1012, 1014, 1014, 1019, 1019, 1056, 1056, 1066, 1066, 1113, 1113, 1115, 1115], "q = (1/2, 0, 0)": [47, 47, 65, 65, 73, 73, 75, 75, 93, 93, 105, 105, 131, 131, 135, 135, 150, 150, 156, 156, 164, 164, 177, 177, 193, 193, 203, 203, 213, 213, 219, 219, 228, 228, 230, 230, 236, 236, 249, 249, 267, 267, 270, 270, 274, 274, 282, 282, 285, 285, 296, 296, 301, 301, 305, 305, 324, 324, 330, 330, 335, 335, 342, 342, 351, 351, 356, 356, 371, 371, 379, 379, 392, 392, 405, 405, 408, 408, 416, 416, 422, 422, 434, 434, 437, 437, 443, 443, 564, 564, 569, 569, 584, 584, 589, 589, 593, 593, 598, 598, 610, 610, 614, 614, 665, 665, 666, 666, 676, 676, 679, 679, 782, 782, 784, 784, 1006, 1006, 1009, 1009, 1012, 1012, 1018, 1018, 1080, 1080, 1091, 1091, 1106, 1106, 1112, 1112], "q = (0, 1/2, 0)": [51, 51, 63, 63, 67, 67, 69, 69, 88, 88, 101, 101, 110, 110, 114, 114, 127, 127, 144, 144, 145, 145, 155, 155, 170, 170, 179, 179, 196, 196, 222, 222, 226, 226, 228, 228, 236, 236, 246, 246, 251, 251, 262, 262, 262, 262, 280, 280, 285, 285, 288, 288, 302, 302, 312, 312, 316, 316, 326, 326, 332, 332, 336, 336, 344, 344, 351, 351, 362, 362, 375, 375, 388, 388, 392, 392, 407, 407, 432, 432, 435, 435, 443, 443, 445, 445, 454, 454, 566, 566, 569, 569, 584, 584, 585, 585, 597, 597, 603, 603, 639, 639, 659, 659, 661, 661, 676, 676, 702, 702, 738, 738, 786, 786, 882, 882, 1009, 1009, 1013, 1013, 1015, 1015, 1020, 1020, 1057, 1057, 1064, 1064, 1113, 1113, 1115, 1115], "q = (1/2, 1/2, 0)": [54, 54, 61, 61, 74, 74, 90, 90, 104, 104, 125, 125, 128, 128, 138, 138, 142, 142, 168, 168, 180, 180, 182, 182, 186, 186, 196, 196, 206, 206, 209, 209, 220, 220, 229, 229, 237, 237, 240, 240, 252, 252, 257, 257, 268, 268, 268, 268, 289, 289, 294, 294, 304, 304, 311, 311, 313, 313, 319, 319, 336, 336, 340, 340, 348, 348, 354, 354, 372, 372, 379, 379, 394, 394, 399, 399, 412, 412, 416, 416, 425, 425, 433, 433, 446, 446, 448, 448, 559, 559, 562, 562, 576, 576, 583, 583, 585, 585, 589, 589, 606, 606, 607, 607, 661, 661, 663, 663, 687, 687, 688, 688, 751, 751, 752, 752, 1008, 1008, 1010, 1010, 1014, 1014, 1021, 1021, 1077, 1077, 1078, 1078, 1110, 1110, 1110, 1110], "q = (1/2, 0, 1/2)": [54, 54, 55, 55, 76, 76, 78, 78, 90, 90, 100, 100, 130, 130, 131, 131, 149, 149, 160, 160, 170, 170, 172, 172, 194, 194, 200, 200, 213, 213, 216, 216, 220, 220, 231, 231, 240, 240, 244, 244, 267, 267, 268, 268, 276, 276, 279, 279, 287, 287, 292, 292, 299, 299, 304, 304, 328, 328, 334, 334, 337, 337, 340, 340, 349, 349, 350, 350, 374, 374, 375, 375, 395, 395, 403, 403, 408, 408, 415, 415, 421, 421, 432, 432, 439, 439, 442, 442, 565, 565, 569, 569, 583, 583, 588, 588, 591, 591, 595, 595, 608, 608, 608, 608, 663, 663, 663, 663, 680, 680, 681, 681, 782, 782, 782, 782, 1006, 1006, 1008, 1008, 1015, 1015, 1015, 1015, 1080, 1080, 1091, 1091, 1106, 1106, 1112, 1112], "q = (1/2, 1/2, 1/2)": [60, 60, 60, 60, 83, 83, 83, 83, 111, 111, 111, 111, 130, 130, 130, 130, 158, 158, 158, 158, 180, 180, 180, 180, 191, 191, 191, 191, 209, 209, 209, 209, 226, 226, 226, 226, 241, 241, 241, 241, 251, 251, 251, 251, 267, 267, 267, 267, 291, 291, 291, 291, 312, 312, 312, 312, 317, 317, 317, 317, 332, 332, 332, 332, 353, 353, 353, 353, 376, 376, 376, 376, 396, 396, 396, 396, 414, 414, 414, 414, 429, 429, 429, 429, 447, 447, 447, 447, 560, 560, 560, 560, 580, 580, 580, 580, 587, 587, 587, 587, 606, 606, 606, 606, 662, 662, 662, 662, 687, 687, 687, 687, 751, 751, 751, 751, 1008, 1008, 1008, 1008, 1018, 1018, 1018, 1018, 1078, 1078, 1078, 1078, 1110, 1110, 1110, 1110]}, "dispersion_cm-1": {"(ζ, 0, 0)": {"ζ = 0": [0, 0, 0, 47, 53, 82, 89, 93, 98, 101, 105, 107, 107, 111, 129, 133, 133, "…", 1085, 1103, 1103, 1124, 1124], "ζ = 1/4*": [-6, 38, 42, 50, 56, 71, 78, 84, 86, 95, 103, 111, 111, 119, 122, 142, "…", 1092, 1103, 1103, 1119, 1121], "ζ = 7/24*": [-7, 44, 44, 56, 61, 71, 73, 81, 86, 96, 105, 108, 115, 115, 123, "…", 1093, 1103, 1103, 1118, 1120], "ζ = 1/2": [47, 47, 65, 65, 73, 73, 75, 75, 93, 93, 105, 105, 131, 131, 135, 135, 150, 150, 156, 156, 164, 164, 177, 177, 193, 193, 203, 203, 213, 213, "…", 1018, 1018, 1080, 1080, 1091, 1091, 1106, 1106, 1112, 1112]}, "(0, ζ, 0)": {"ζ = 0": [0, 0, 0, 47, 53, 82, 89, 93, 98, 101, 105, 107, 107, 111, 129, 133, 133, "…", 1085, 1103, 1103, 1124, 1124], "ζ = 1/4*": [41, 46, 47, 50, 56, 73, 81, 84, 84, 90, 101, 106, 107, 113, 118, "…", 1081, 1106, 1107, 1121, 1121], "ζ = 1/2": [51, 51, 63, 63, 67, 67, 69, 69, 88, 88, 101, 101, 110, 110, 114, 114, 127, 127, 144, 144, 145, 145, 155, 155, 170, 170, 179, 179, 196, 196, "…", 1020, 1020, 1057, 1057, 1064, 1064, 1113, 1113, 1115, 1115]}, "(0, 0, ζ)": {"ζ = 0": [0, 0, 0, 47, 53, 82, 89, 93, 98, 101, 105, 107, 107, 111, 129, 133, 133, "…", 1085, 1103, 1103, 1124, 1124], "ζ = 1/4*": [17, 18, 28, 43, 48, 74, 91, 93, 100, 104, 104, 109, 109, 113, 127, "…", 1085, 1103, 1103, 1124, 1124], "ζ = 1/2": [31, 31, 34, 34, 56, 56, 92, 92, 102, 102, 108, 108, 117, 117, 121, 121, 133, 133, 137, 137, 157, 157, 164, 164, 176, 176, 187, 187, 198, 198, "…", 1019, 1019, 1041, 1041, 1083, 1083, 1103, 1103, 1124, 1124]}}, "density_of_states": {"bin_width_cm-1": 100, "percent_of_modes": [7, 14, 18, 17, 10, 8, 8, 4, 1, 0, 9, 3], "percent_imaginary": 0.4}, "mean_frequency_cm-1": null, "zero_point_energy_meV_per_atom": null, "vibrational_entropy_J_per_K_mol_atoms": null, "isochoric_heat_capacity_J_per_K_mol_atoms": null}, "ground_state": {"method": "r²SCAN+U", "program": "our DFT code", "energy_above_hull_meV_per_atom": 0, "magnetic_order": "ferromagnetic", "kind_of_order_is_decided_in_this_method": false}, "notes_on_the_results": {"notes": ["The force constants are from frozen waves at 8 distinct wavevectors, on a superlattice that is at least 10 Å across. The softest waves were calculated again with more k-points. One more wave was calculated, where the interpolation was imaginary. One further wave was calculated apart, and the interpolation doesn't use it.", "There are imaginary modes at 1 of the 10 wavevectors that were calculated. The lowest calculated mode is 345i cm⁻¹ at q = (1/4, 1/2, 1/2). It has 77% of its kinetic energy on O and 23% on W. O moves furthest. So the crystal, as calculated, would distort at 0 K.", "The sums over the modes don't count as values, since they need every mode to be real. With every imaginary mode, which is 0.4% of all, taken as a real one of the same size, the sums over the zone give a mean frequency of 438 cm⁻¹, a zero-point energy of 81.4 meV per atom, and at 298 K an entropy of 17.8 and a heat capacity of 17.4 J/(K·mol of atoms). The lowest gap in the spectrum runs from 455 to 549 cm⁻¹.", "It's calculated as a metal, without LO–TO splitting, so if the real crystal has a gap, the top of each band of modes may be too low.", "The forces are those of its calculated ferromagnetic order at 0 K.", "The dispersion's lines are in the reciprocal axes of the conventional cell, and run from Γ up to the wave that doubles the primitive cell. A point with * is interpolated, which is least sure for the lowest branches, and can make a real mode imaginary. Here the interpolation may well make the lowest modes too soft. Only the lowest and the highest modes are listed, and … stands for the rest.", "The remaining notes are on the crystal's structure and ground state.", "The magnetic order is undecided, since the lowest states are too close to rank with confidence.", "The ground state's Fermi level lies about 1.1 eV above a gap of about 1.4 eV, with 4 electrons between them for every 44 atoms.", "The crystal comes out as a metal with its U, which suits insulators: a U favours moments, and an order of charges or orbitals that would open a gap can be missed."]}, "run_times": {"this_property": ["Our DFT code, r²SCAN+U single point, 518 runs (spin-polarised): from 71 s (44 atoms, 80 k-points) to 19 min (176 atoms, 3×3×3 k-mesh) on 16 vCPUs, summing to 60 h.", "Our DFT code, r²SCAN+U single point, 15 runs (spin-polarised): from 5.0 min (176 atoms, 20 k-points) to 9.5 min (176 atoms, 3×3×3 k-mesh) on 32 vCPUs (AMD EPYC), summing to 1.9 h.", "phonopy, phonon spectrum and thermal properties from given force constants (44 atoms): 3 s on 4 vCPUs (Intel Xeon).", "phonopy, phonon density of states from given force constants (44 atoms): 2 s on 4 vCPUs (Intel Xeon).", "phonopy, phonon dispersion from given force constants (44 atoms): 1 s on 4 vCPUs (Intel Xeon).", "Together these used 1020 vCPU-hours."]}}